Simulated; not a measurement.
{"material": "amorphous Sc₂O₃", "defect": "Ga in place of Sc", "method": "These results are calculated by density functional theory, in the hybrid HSE06 unless a key names another functional. The film is modelled by 6 periodic cells, with no surface, which were chosen from 11 for a low energy and a wide gap. First the learned potential PET-MAD-S 1.6 quenched them from the melt at about 300 K/ps, with springs to keep hot anions from pairing. r²SCAN then aged each by keeping whichever of over 100 local disturbances lowered it, and r²SCAN+rVV10 relaxed it to zero stress. Plain r²SCAN then relaxed its atoms once more. Each site is a random Sc atom of a cell. The film only relaxes about the defect, and isn't melted or annealed with it, so an impurity that was there during growth may be bonded otherwise. Our plane-wave PAW DFT code relaxed each charge at fixed volume and spin, first in r²SCAN (500 eV) from distorted starts and from the neighbouring charges' structures, and then in HSE06 (450 eV) from the best of those, at Γ. Spin–orbit coupling and zero-point motion are left out. Charged cells have Kumagai and Oba's correction, and vertical levels that of Gake et al., both in our own code, with the film's dielectric constants from perturbation theory in r²SCAN, at Γ in one to three of its cells.", "known_error": "In our tests, mostly on vacancies, H and main-group guests in oxides and nitrides, a site's thermodynamic level in HSE06 moved by 0.05 eV in VASP at the same structures (root mean square), by 0.2 in a cell four times as large, and by 0.2 with 60% more starts, which moved a mean of six sites by 0.1. Most hardly moved, and a few by 1 eV or more. Those starts moved HSE06's vertical levels by 0.4 eV, and formation energies in both HSE06 and r²SCAN by 0.2, apart from two sites in Si₃N₄. Where we compared them, HSE06's gaps of such cells lay from about 1.5 eV under measured ones (SiO₂ and AlN) to about 1 over (Nb₂O₅), so whether a level near an edge is in a real film's gap isn't settled.", "check_against_measurements": "In HSE06, eleven vertical levels in amorphous oxides were 0.9 eV from measured absorption, photoemission and detrapping energies (root mean square), which misses our bar of 0.6, though an absorption also has the attraction that these leave out. The error in a change was 1.2 eV, against 2.1 for predicting none. HSE06's thermodynamic levels in two silicate glasses failed against redox potentials in melts: under 80% of pairs were in order, and changes were worse than predicting none. A melt compensates each charge and these cells don't, and the errors follow the defect's charge, by about 1 eV for each unit.", "definitions": "A level is the Fermi level at which two relaxed charges are equal in energy, whatever barrier lies between them. A vertical level keeps the atoms of its first charge, and has no attraction between electron and hole. Each method's edges are its own highest filled and lowest empty levels of the same cell with nothing added. They can be tail states, and they and the film's own traps can lie on the miscoordinated atoms that a fast quench leaves. U is the level at which a charge gains an electron less that at which it loses one. It is given only at sites where every carrier is on or beside the defect, and the spin on the Ga changes in both steps with no bond between anions made or broken, so its mean needn't be the difference of the mean levels. A carrier counts as spread if under about half of it lies in a sphere of 15 atoms' volume. So small a cell can't hold a shallow, hydrogen-like state. A state with no unpaired electron is spin-restricted. Each method has its own state of each charge, which is the lowest that it found, except that one with a spread carrier has to be 0.7 eV lower to count, and one with a carrier trapped elsewhere 0.5 eV. Charges that weren't tried can be lower, as the film itself can trap further carriers. A bond is any contact within 0.45 Å of the covalent radii's sum that no third atom bridges at over 80°. Formation energies have the Fermi level at the method's own valence edge, and exchange atoms with α-Ga and hcp Sc. They leave out what the glass itself gained, where undoing the defect shows a gain. If the Ga held all the change, its formal valence would be the charge plus 3. An atom's spin or share is that in its Voronoi cell.", "charges_tried": ["+1", "0", "−1", "−2"], "site": "5 of 6", "place_angstrom": [-0.33, 1.41, 0.99], "bonds_of_the_Sc_that_was_there_in_r2scan": "O at 2.06, O at 2.07, O at 2.14, O at 2.19, O at 2.20, O at 2.30, O at 2.65 Å", "the_host_cells_atoms_by_number_of_bonds_in_r2scan": {"O": {"3": 8, "4": 53, "5": 2}, "Sc": {"5": 11, "6": 26, "7": 5}}, "structure_before_relaxing_made_from_the_r2scan_host": {"lattice_angstrom": [[10.518, -0.123, 0.108], [-0.118, 10.982, 0.083], [0.105, 0.084, 10.846]], "positions_angstrom": {"O1": [6.5, -0.03, 3.46], "O2": [6.84, 2.67, 5.05], "O3": [3.23, 4.29, 2.77], "O4": [3.95, -0.95, 3.33], "O5": [5.04, 7.86, 0.3], "O6": [5.99, 0.11, 6.39], "O7": [1.18, 1.28, 5.27], "O8": [9.23, 2.09, 10.16], "O9": [8.89, 8.97, 6.63], "O10": [5.4, 5.91, -1.46], "O11": [10.9, 10.58, 10.19], "O12": [6.25, -0.32, 0.74], "O13": [9.0, -0.37, 1.39], "O14": [6.27, 8.39, 5.98], "O15": [8.16, 3.49, 7.5], "O16": [5.26, 9.25, 8.31], "O17": [3.16, 1.71, 8.37], "O18": [5.86, 2.42, 2.44], "O19": [6.55, 3.13, 10.33], "O20": [8.63, 0.66, 7.03], "O21": [10.67, 5.75, 2.15], "O22": [0.53, 10.8, 7.45], "O23": [5.48, 3.18, 7.77], "O24": [0.5, 2.74, 8.07], "O25": [7.52, 6.22, 3.82], "O26": [0.6, 2.98, 2.21], "O27": [2.74, 4.35, 7.74], "O28": [1.46, 2.12, 10.8], "O29": [7.48, 7.95, 8.78], "O30": [11.72, 0.1, 1.99], "O31": [9.42, 0.78, 4.06], "O32": [5.35, 4.83, 4.64], "O33": [3.49, 9.95, 0.95], "O34": [5.79, 8.33, 3.07], "O35": [3.35, 1.62, 3.09], "O36": [3.02, 10.1, 9.26], "O37": [5.55, 5.5, 1.45], "O38": [8.7, 8.67, 3.5], "O39": [9.23, 3.96, 4.58], "O40": [8.34, 5.58, 9.3], "O41": [8.46, 2.61, 1.83], "O42": [0.13, 5.57, 7.64], "O43": [3.38, 10.1, 5.92], "O44": [1.27, 3.91, 5.24], "O45": [11.55, 6.57, 4.77], "O46": [8.19, 5.34, 1.13], "O47": [3.52, 7.18, 3.81], "O48": [-0.1, 8.02, 9.47], "O49": [8.73, 6.26, 6.18], "O50": [6.28, 5.56, 6.9], "O51": [2.6, 6.85, 1.38], "O52": [7.87, 8.06, 0.92], "O53": [2.52, 6.78, 9.68], "O54": [5.7, 11.73, 9.17], "O55": [8.25, 10.55, 9.48], "O56": [1.39, 8.05, 7.1], "O57": [3.48, 4.03, 10.62], "O58": [3.83, 2.79, 5.69], "O59": [3.76, 6.68, 6.73], "O60": [0.93, 9.63, 4.45], "O61": [-0.04, 8.36, 1.3], "O62": [3.76, 12.43, 0.53], "O63": [0.44, 4.79, 10.35], "Sc64": [4.93, 9.73, 10.27], "Sc65": [2.27, 8.16, 5.33], "Sc66": [4.77, 0.51, 2.03], "Sc67": [1.0, 6.9, 11.03], "Sc68": [4.08, 6.03, 10.86], "Sc69": [-0.15, 9.83, 2.69], "Sc70": [2.46, 0.13, 4.19], "Sc71": [1.27, 9.39, 8.56], "Sc72": [10.0, 0.84, 8.66], "Sc73": [1.88, 3.52, 9.44], "Sc74": [7.03, 6.83, 10.56], "Sc75": [2.06, 2.59, 6.62], "Sc76": [2.07, 5.88, 3.12], "Sc77": [4.53, 3.13, 3.89], "Sc78": [4.14, 10.96, 7.67], "Sc79": [3.9, 8.4, 2.1], "Sc80": [8.91, 6.89, 2.31], "Sc81": [9.2, 7.08, 8.05], "Sc82": [5.51, 6.31, 3.33], "Sc83": [9.27, 9.21, -0.13], "Sc84": [2.1, 6.3, 7.84], "Sc85": [7.44, 4.71, 5.33], "Sc86": [7.19, 9.55, 2.24], "Sc87": [7.39, 1.07, 10.39], "Sc88": [6.74, 4.52, 8.58], "Sc89": [9.63, 4.0, 8.81], "Sc90": [10.09, -0.31, 5.8], "Sc91": [7.99, 7.82, 5.19], "Sc92": [4.67, 2.43, 9.55], "Sc93": [5.48, 7.33, 7.62], "Sc94": [4.44, 4.57, 6.56], "Sc95": [2.24, 11.23, 10.89], "Sc96": [7.3, 9.84, 7.71], "Sc97": [10.63, 2.53, 4.25], "Sc98": [6.94, 1.9, 6.86], "Sc99": [2.62, 2.8, 1.51], "Sc100": [7.62, 1.66, 3.51], "Sc101": [6.74, 3.82, 1.28], "Sc102": [9.84, 4.16, 1.33], "Sc103": [5.27, 9.84, 4.9], "Sc104": [-0.06, 5.33, 5.59], "Ga105": [-0.33, 1.41, 0.99]}}, "gap_in_hse06_ev": 5.32, "gap_in_r2scan_ev": 4.04, "levels": [{"charges": "+1/0", "above_valence_edge_in_hse06_ev": 0.79, "below_conduction_edge_in_hse06_ev": 4.53, "above_valence_edge_in_r2scan_ev": 0.1, "notes_on_hse06": ["Here a carrier lies mainly on the film's atoms beyond the defect's first neighbours at charge +1, in a trap that the film has anyway or that the defect made."]}, {"charges": "0/−1", "above_valence_edge_in_hse06_ev": 4.9, "below_conduction_edge_in_hse06_ev": 0.42, "above_valence_edge_in_r2scan_ev": 4.13}, {"charges": "−1/−2", "above_valence_edge_in_hse06_ev": 3.74, "below_conduction_edge_in_hse06_ev": 1.58, "above_valence_edge_in_r2scan_ev": 2.9}, {"charges": "0/−2", "above_valence_edge_in_hse06_ev": 4.32, "below_conduction_edge_in_hse06_ev": 1.0, "above_valence_edge_in_r2scan_ev": 3.51}], "vertical_levels": [{"from_charge": "−1", "to_charge": "0", "above_valence_edge_in_hse06_ev": 2.87, "below_conduction_edge_in_hse06_ev": 2.45}, {"from_charge": "−1", "to_charge": "−2", "above_valence_edge_in_hse06_ev": 5.27, "below_conduction_edge_in_hse06_ev": 0.05}, {"from_charge": "−2", "to_charge": "−1", "above_valence_edge_in_hse06_ev": 2.26, "below_conduction_edge_in_hse06_ev": 3.06}], "u_by_charge_in_hse06_ev": {"−1": -1.16}, "states_in_hse06": [{"charge": "+1", "unpaired_electrons": 1, "carriers": "some trapped elsewhere in the film", "lowest_of_the_charges_tried_at_fermi_levels": "below 0.79 eV", "formation_energy_in_r2scan_ev": 4.34, "correction_included_in_hse06_ev": 0.0, "bonds_of_the_added_Ga": "O at 1.92, O at 1.95, O at 1.97, O at 2.00, O at 2.13, O at 2.27 Å", "atoms_with_most_spin": [{"atom": "O39", "spin": 0.76, "from_the_added_atom_angstrom": 4.6, "bonds": "Sc at 2.15, Sc at 2.24, Sc at 2.34 Å"}, {"atom": "O44", "spin": 0.21, "from_the_added_atom_angstrom": 5.2, "bonds": "Sc at 1.95, Sc at 1.99, Sc at 2.06 Å"}], "other_minima": [{"uncorrected_energy_over_this_in_hse06_ev": 0.07, "unpaired_electrons": 1}, {"uncorrected_energy_over_this_in_hse06_ev": 0.49, "unpaired_electrons": 1}, {"uncorrected_energy_over_this_in_hse06_ev": 0.64, "unpaired_electrons": 1, "carriers": "on or beside the defect"}], "unpaired_electrons_tried_in_either_method": [1], "starts": {"HSE06": 5, "r²SCAN": 14}, "largest_force_ev_per_angstrom": 0.042, "relaxed_positions_of_atoms_that_moved_over_0.15_angstrom": {"O3": [3.81, 4.44, 2.76], "O7": [1.34, 1.12, 5.28], "O8": [9.17, 1.93, 10.43], "O11": [10.95, 10.73, 10.37], "O17": [2.95, 1.8, 8.78], "O18": [6.18, 2.4, 2.4], "O20": [8.58, 0.64, 7.21], "O22": [0.53, 10.85, 7.61], "O24": [0.41, 2.74, 8.3], "O26": [1.26, 3.72, 2.67], "O28": [1.38, 2.28, 11.21], "O29": [7.4, 7.94, 8.65], "O30": [11.51, 0.41, 2.59], "O31": [9.34, 0.64, 4.44], "O33": [3.39, 10.06, 0.87], "O34": [5.77, 8.23, 2.96], "O35": [3.56, 1.66, 3.13], "O37": [5.74, 5.66, 1.22], "O38": [8.71, 8.51, 3.44], "O41": [9.38, 2.27, 2.31], "O43": [3.48, 9.92, 5.87], "O44": [0.58, 3.49, 5.56], "O45": [11.82, 6.22, 4.92], "O46": [8.38, 4.84, 1.45], "O52": [7.97, 7.91, 0.88], "O53": [2.48, 6.93, 9.65], "O58": [3.61, 2.94, 5.68], "O60": [0.99, 9.47, 4.45], "O61": [0.2, 8.55, 1.24], "O62": [3.87, 12.54, 0.56], "Sc65": [2.37, 8.05, 5.34], "Sc70": [2.42, 0.08, 4.0], "Sc74": [6.88, 7.0, 10.43], "Sc75": [1.88, 2.53, 6.72], "Sc76": [2.1, 5.69, 3.06], "Sc77": [4.78, 3.03, 4.06], "Sc78": [4.21, 10.81, 7.54], "Sc80": [8.76, 6.62, 2.32], "Sc82": [5.33, 6.17, 3.27], "Sc89": [9.62, 4.13, 8.91], "Sc90": [10.21, -0.42, 5.91], "Sc95": [2.37, 11.5, 10.61], "Sc97": [10.74, 2.18, 4.02], "Sc99": [2.88, 2.96, 1.64], "Sc100": [7.76, 1.55, 3.57], "Sc102": [10.21, 4.0, 1.47], "Ga105": [-0.32, 1.2, 0.93]}}, {"charge": "0", "unpaired_electrons": 0, "lowest_of_the_charges_tried_at_fermi_levels": "above 0.79 eV and below 4.32 eV", "formation_energy_in_r2scan_ev": 4.44, "bonds_of_the_added_Ga": "O at 1.91, O at 1.95, O at 1.97, O at 2.01, O at 2.04 Å", "other_minima": [{"uncorrected_energy_over_this_in_hse06_ev": 0.44, "unpaired_electrons": 0}], "unpaired_electrons_tried_in_either_method": [0], "starts": {"HSE06": 4, "r²SCAN": 13}, "largest_force_ev_per_angstrom": 0.009, "relaxed_positions_of_atoms_that_moved_over_0.15_angstrom": {"O3": [3.77, 4.47, 2.8], "O8": [9.22, 1.93, 10.45], "O11": [10.98, 10.69, 10.31], "O17": [2.97, 1.79, 8.83], "O18": [6.16, 2.43, 2.42], "O20": [8.61, 0.65, 7.21], "O21": [10.64, 5.91, 2.08], "O24": [0.45, 2.76, 8.26], "O26": [1.22, 3.76, 2.64], "O28": [1.38, 2.29, 11.2], "O30": [11.55, 0.32, 2.44], "O31": [9.32, 0.75, 4.45], "O33": [3.43, 10.08, 0.87], "O35": [3.54, 1.7, 3.13], "O37": [5.7, 5.68, 1.24], "O41": [9.36, 2.32, 2.32], "O43": [3.48, 9.94, 5.91], "O44": [1.08, 3.76, 5.47], "O45": [11.65, 6.41, 4.8], "O46": [8.35, 4.88, 1.4], "O52": [7.97, 7.93, 0.88], "O61": [0.2, 8.55, 1.22], "O62": [3.87, 12.56, 0.59], "Sc70": [2.34, 0.19, 3.95], "Sc74": [6.9, 7.01, 10.41], "Sc76": [2.05, 5.73, 3.07], "Sc77": [4.79, 3.04, 4.07], "Sc78": [4.22, 10.82, 7.56], "Sc80": [8.75, 6.64, 2.32], "Sc82": [5.29, 6.19, 3.28], "Sc89": [9.66, 4.15, 8.89], "Sc95": [2.37, 11.5, 10.65], "Sc99": [2.87, 3.0, 1.66], "Sc100": [7.76, 1.59, 3.58], "Sc101": [6.66, 3.94, 1.2], "Sc102": [10.18, 4.02, 1.44], "Ga105": [-0.3, 1.23, 1.01]}}, {"charge": "−1", "unpaired_electrons": 1, "carriers": "on or beside the defect", "formation_energy_in_r2scan_ev": 8.57, "correction_included_in_hse06_ev": 0.12, "bonds_of_the_added_Ga": "O at 1.90, O at 1.98, O at 2.12, O at 2.13 Å", "atoms_with_most_spin": [{"atom": "Ga105", "spin": 0.46}, {"atom": "O13", "spin": 0.1, "from_the_added_atom_angstrom": 2.1, "bonds": "Sc at 2.09, Sc at 2.11, Sc at 2.13, Ga at 2.13 Å"}], "unpaired_electrons_tried_in_either_method": [1], "starts": {"HSE06": 3, "r²SCAN": 22}, "largest_force_ev_per_angstrom": 0.028, "relaxed_positions_of_atoms_that_moved_over_0.15_angstrom": {"O8": [8.95, 2.28, 9.77], "O11": [11.04, 10.51, 10.2], "O13": [9.14, -0.49, 1.5], "O14": [6.17, 8.3, 5.86], "O15": [8.13, 3.61, 7.31], "O17": [3.11, 1.61, 8.62], "O30": [11.74, 0.06, 2.32], "O31": [9.29, 0.92, 4.27], "O36": [3.1, 9.99, 9.13], "O41": [8.26, 2.76, 1.92], "O44": [1.19, 3.89, 5.37], "Sc69": [-0.13, 9.64, 2.72], "Sc70": [2.35, 0.15, 4.04], "Sc95": [2.43, 11.35, 10.53], "Sc102": [9.79, 3.97, 1.27], "Ga105": [-0.02, 1.27, 1.27]}}, {"charge": "−2", "unpaired_electrons": 0, "carriers": "on or beside the defect", "lowest_of_the_charges_tried_at_fermi_levels": "above 4.32 eV", "formation_energy_in_r2scan_ev": 11.47, "correction_included_in_hse06_ev": 0.34, "bonds_of_the_added_Ga": "O at 2.04, O at 2.09, O at 2.22, Sc at 2.81, Sc at 3.18 Å", "unpaired_electrons_tried_in_either_method": [0, 2], "starts": {"HSE06": 2, "r²SCAN": 31}, "largest_force_ev_per_angstrom": 0.004, "relaxed_positions_of_atoms_that_moved_over_0.15_angstrom": {"O3": [3.59, 4.39, 2.8], "O8": [8.94, 2.25, 9.81], "O13": [9.07, -0.49, 1.48], "O15": [8.13, 3.6, 7.35], "O26": [1.06, 3.62, 2.5], "O28": [1.6, 2.16, 10.95], "O30": [11.8, 0.02, 2.16], "O31": [9.37, 0.9, 4.22], "O41": [8.29, 3.02, 2.16], "O44": [1.24, 3.89, 5.39], "Sc69": [-0.14, 9.67, 2.69], "Sc76": [2.0, 5.67, 3.05], "Sc77": [4.66, 3.08, 3.98], "Sc80": [8.81, 6.78, 2.27], "Sc99": [2.81, 2.91, 1.55], "Sc102": [9.91, 3.97, 1.38], "Ga105": [-0.21, 1.32, 1.31]}}]}